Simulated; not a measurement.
{"material": "ZnS₀.₃₁₂₅Te₀.₆₈₇₅/InP on InP(110)", "family": "junctions between semiconductors of different families", "design": {"substrate": "InP", "face": "110", "first": "ZnS0.3125Te0.6875", "second": "InP"}, "junction": "ZnS₀.₃₁₂₅Te₀.₆₈₇₅/InP on InP(110)", "substrate": "InP", "face": "110", "method": "VASP. Each layer is strained to the substrate's lattice and relaxed in r²SCAN+rVV10. Its band edges are HSE06's, plus the shift that spin–orbit coupling gives the valence edge in r²SCAN. A superlattice of the two, relaxed in r²SCAN, lines them up. An alloy's conduction edge is the centre of its lowest unfolded valley. Its valence edge comes from the centre of its cell's three top levels, split again by the standard three-band formula, with its parents' calculated splitting under this strain and the cell's own strength of spin–orbit coupling.", "check_against_measurements": {"summary": "Against 14 measured junctions between families, the barrier for holes missed by 0.38 eV on average and by up to 0.75. Ten have germanium or its tin alloy as one side, six of them from one laboratory, and all ten steps came out too large in size. Only two join a III–V to a II–VI, and both came out about 0.2 eV too small. The other two, with silicon and copper chloride, came out 0.6 eV too small, and silicon-rich layers were left out of these rules after that was seen. Ten were measured on (001), where the offset depends on the interface's make-up, and all were calculated on (110). Barriers for electrons missed by 0.34 on average, their changes were no better than predicting none, and the gaps weren't scored.", "properties": {"barrier for holes": {"bar": "missed, with values 0.38 eV off on average against a bar of 0.34, though its error in a change is 0.17 where predicting no change has 0.49", "least_change_taken_as_resolved": "0.65 eV"}}, "failed": {"barrier for electrons": "an error in a change of 0.34 eV, against a bar of 0.17 and 0.33 for predicting no change"}}, "limits": "The atoms are at rest and the interfaces abrupt. Each layer is taken as coherent and uniform, whether or not it could be grown so. This method's gaps are mostly too small, by up to about 0.3 eV in cubic III–V compounds, 0.5 in cubic II–VI ones and 0.9 in ZnO, so it can close a narrow gap that is really open. Real interfaces between families mix and dope each other, which is left out. Against the centre of the top levels in cells of 256 atoms, in r²SCAN without spin–orbit coupling, an alloy's valence edge was mostly within 0.04 eV, but up to 0.12 too low in alloys of very unlike anions, whose highest, partly localised level lay up to 0.18 above it. The small cell also mixes the valleys, so the conduction edge can lie 0.3 eV above the cell's lowest level, and is then uncertain by about 0.1.", "definition": "A barrier is the step in energy that a carrier meets in passing from the first layer into the second, as the mean of the superlattice's two interfaces. For electrons it is the second layer's conduction edge less the first's, and for holes the first layer's valence edge less the second's.", "barriers_eV": {"HSE06": {"electrons": -0.536, "holes": 0.001}, "HSE06 with spin–orbit coupling": {"electrons": -0.536, "holes": 0.196}}, "alignment_as_calculated": "of type II, with electrons in the second layer and holes in the first, whose edges lie 1.19 eV apart, though its smaller barrier is near enough to zero for the method's error to change the type", "first_layer": {"material": "ZnS0.3125Te0.6875", "cell": "one special quasirandom structure of 32 atoms", "unstrained_a_by_Vegards_law_A": 5.863, "mean_strain_in_plane_percent": 0.38, "strain_along_growth_axis_percent": -0.12, "mean_tensile_stress_in_plane_GPa": 0.5, "mean_bond_lengths_A": {"Zn–S": 2.394, "Zn–Te": 2.62}, "band_gap_eV": {"HSE06": 1.946, "HSE06 with spin–orbit coupling": 1.724}, "HSE06_valleys_above_conduction_edge_eV": {"Γ": [0.0], "L": [0.87, 0.87, 0.89, 0.93], "X": [1.15, 1.15, 1.13], "Δ": [1.18, 1.18, 1.15]}, "splitting_of_top_two_valence_bands_from_its_parents_under_this_strain_eV": 0.027, "small_cells_own_highest_level_above_the_valence_edge_eV": 0.05, "structure_before_relaxing": {"cell_A": [[8.323, 0.0, 0.0], [0.0, 11.77, 0.0], [0.0, 0.0, 8.273]], "symbols": ["Zn", "S", "Zn", "S", "Zn", "Te", "Zn", "Te", "Zn", "Te", "Zn", "Te", "Zn", "Te", "Zn", "Te", "Zn", "Te", "Zn", "S", "Zn", "Te", "Zn", "S", "Zn", "S", "Zn", "Te", "Zn", "Te", "Zn", "Te"], "positions_A": [[0.0, 0.0, 1.034], [0.0, 1.471, 3.102], [2.081, 2.942, 3.102], [2.081, 4.414, 1.034], [0.0, 0.0, 5.171], [0.0, 1.471, 7.239], [2.081, 2.942, 7.239], [2.081, 4.414, 5.171], [0.0, 5.885, 1.034], [0.0, 7.356, 3.102], [2.081, 8.828, 3.102], [2.081, 10.299, 1.034], [0.0, 5.885, 5.171], [0.0, 7.356, 7.239], [2.081, 8.828, 7.239], [2.081, 10.299, 5.171], [4.161, 0.0, 1.034], [4.161, 1.471, 3.102], [6.242, 2.942, 3.102], [6.242, 4.414, 1.034], [4.161, 0.0, 5.171], [4.161, 1.471, 7.239], [6.242, 2.942, 7.239], [6.242, 4.414, 5.171], [4.161, 5.885, 1.034], [4.161, 7.356, 3.102], [6.242, 8.828, 3.102], [6.242, 10.299, 1.034], [4.161, 5.885, 5.171], [4.161, 7.356, 7.239], [6.242, 8.828, 7.239], [6.242, 10.299, 5.171]]}, "structure_after_relaxing": {"cell_A": [[8.323, 0.0, 0.0], [0.0, 11.77, 0.0], [0.0, 0.0, 8.281]], "symbols": ["Zn", "S", "Zn", "S", "Zn", "Te", "Zn", "Te", "Zn", "Te", "Zn", "Te", "Zn", "Te", "Zn", "Te", "Zn", "Te", "Zn", "S", "Zn", "Te", "Zn", "S", "Zn", "S", "Zn", "Te", "Zn", "Te", "Zn", "Te"], "positions_A": [[-0.021, 0.165, 1.225], [-0.031, 1.633, 3.077], [1.935, 2.966, 2.964], [2.082, 4.431, 1.11], [-0.005, 0.196, 4.98], [-0.021, 1.597, 7.268], [2.089, 3.132, 7.439], [2.082, 4.414, 5.143], [-0.011, 5.614, 1.062], [-0.011, 7.249, 3.079], [2.276, 8.596, 3.091], [2.068, 10.293, 1.08], [-0.177, 5.723, 5.152], [-0.023, 7.208, 7.271], [2.055, 8.783, 7.226], [2.063, 10.299, 5.103], [4.179, 0.034, 1.033], [4.181, 1.609, 3.081], [6.37, 3.079, 3.084], [6.243, 4.415, 1.088], [4.152, 0.072, 5.176], [4.188, 1.618, 7.27], [6.24, 3.237, 7.261], [6.225, 4.398, 5.121], [4.187, 5.721, 1.181], [4.201, 7.192, 3.078], [6.077, 8.632, 3.084], [6.261, 10.3, 1.096], [4.313, 5.825, 5.02], [4.184, 7.233, 7.267], [6.269, 8.814, 7.266], [6.251, 10.304, 5.122]]}}, "second_layer": {"material": "InP", "cell": "four atoms", "unstrained_a_by_Vegards_law_A": 5.885, "mean_strain_in_plane_percent": 0.0, "strain_along_growth_axis_percent": -0.0, "mean_tensile_stress_in_plane_GPa": -0.0, "mean_bond_lengths_A": {"In–P": 2.548}, "band_gap_eV": {"HSE06": 1.411, "HSE06 with spin–orbit coupling": 1.384}, "HSE06_valleys_above_conduction_edge_eV": {"Γ": [0.0], "L": [0.81, 0.81, 0.81, 0.81], "X": [0.97, 0.97, 0.97], "Δ": [1.04, 1.04, 1.04]}, "r2SCAN_splitting_of_top_two_valence_bands_eV": 0.0, "structure_before_relaxing": {"cell_A": [[4.161, 0.0, 0.0], [0.0, 5.885, 0.0], [0.0, 0.0, 4.161]], "symbols": ["In", "P", "In", "P"], "positions_A": [[0.0, 0.0, 1.04], [0.0, 1.471, 3.121], [2.081, 2.942, 3.121], [2.081, 4.414, 1.04]]}, "structure_after_relaxing": {"cell_A": [[4.161, 0.0, 0.0], [0.0, 5.885, 0.0], [0.0, 0.0, 4.161]], "symbols": ["In", "P", "In", "P"], "positions_A": [[0.0, 0.0, 1.04], [0.0, 1.471, 3.121], [2.081, 2.942, 3.121], [2.081, 4.414, 1.04]]}}, "superlattice_before_relaxing": {"cell_A": [[8.323, 0.0, 0.0], [0.0, 11.77, 0.0], [0.0, 0.0, 33.208]], "symbols": ["Zn", "S", "Zn", "S", "Zn", "Te", "Zn", "Te", "Zn", "Te", "Zn", "Te", "Zn", "Te", "Zn", "Te", "Zn", "Te", "Zn", "S", "Zn", "Te", "Zn", "S", "Zn", "S", "Zn", "Te", "Zn", "Te", "Zn", "Te", "Zn", "S", "Zn", "S", "Zn", "Te", "Zn", "Te", "Zn", "Te", "Zn", "Te", "Zn", "Te", "Zn", "Te", "Zn", "Te", "Zn", "S", "Zn", "Te", "Zn", "S", "Zn", "S", "Zn", "Te", "Zn", "Te", "Zn", "Te", "In", "P", "In", "P", "In", "P", "In", "P", "In", "P", "In", "P", "In", "P", "In", "P", "In", "P", "In", "P", "In", "P", "In", "P", "In", "P", "In", "P", "In", "P", "In", "P", "In", "P", "In", "P", "In", "P", "In", "P", "In", "P", "In", "P", "In", "P", "In", "P", "In", "P", "In", "P", "In", "P", "In", "P", "In", "P", "In", "P", "In", "P", "In", "P"], "positions_A": [[8.302, 0.165, 1.225], [8.292, 1.633, 3.077], [1.935, 2.966, 2.964], [2.082, 4.431, 1.11], [8.317, 0.196, 4.98], [8.301, 1.597, 7.268], [2.089, 3.132, 7.439], [2.082, 4.414, 5.143], [8.312, 5.614, 1.062], [8.312, 7.249, 3.079], [2.276, 8.596, 3.091], [2.068, 10.293, 1.08], [8.145, 5.723, 5.152], [8.3, 7.208, 7.271], [2.055, 8.783, 7.226], [2.063, 10.299, 5.103], [4.179, 0.034, 1.033], [4.181, 1.609, 3.081], [6.37, 3.079, 3.084], [6.243, 4.415, 1.088], [4.152, 0.072, 5.176], [4.188, 1.618, 7.27], [6.24, 3.237, 7.261], [6.225, 4.398, 5.121], [4.187, 5.721, 1.181], [4.201, 7.192, 3.078], [6.077, 8.632, 3.084], [6.261, 10.3, 1.096], [4.313, 5.825, 5.02], [4.184, 7.233, 7.267], [6.269, 8.814, 7.266], [6.251, 10.304, 5.122], [8.302, 0.165, 9.506], [8.292, 1.633, 11.358], [1.935, 2.966, 11.245], [2.082, 4.431, 9.391], [8.317, 0.196, 13.262], [8.301, 1.597, 15.549], [2.089, 3.132, 15.721], [2.082, 4.414, 13.425], [8.312, 5.614, 9.343], [8.312, 7.249, 11.36], [2.276, 8.596, 11.372], [2.068, 10.293, 9.361], [8.145, 5.723, 13.433], [8.3, 7.208, 15.552], [2.055, 8.783, 15.508], [2.063, 10.299, 13.384], [4.179, 0.034, 9.314], [4.181, 1.609, 11.362], [6.37, 3.079, 11.365], [6.243, 4.415, 9.369], [4.152, 0.072, 13.458], [4.188, 1.618, 15.551], [6.24, 3.237, 15.543], [6.225, 4.398, 13.402], [4.187, 5.721, 9.462], [4.201, 7.192, 11.359], [6.077, 8.632, 11.366], [6.261, 10.3, 9.377], [4.313, 5.825, 13.302], [4.184, 7.233, 15.548], [6.269, 8.814, 15.547], [6.251, 10.304, 13.403], [0.0, 0.0, 17.603], [0.0, 1.471, 19.683], [2.081, 2.942, 19.683], [2.081, 4.414, 17.603], [0.0, 0.0, 21.764], [0.0, 1.471, 23.845], [2.081, 2.942, 23.845], [2.081, 4.414, 21.764], [0.0, 0.0, 25.925], [0.0, 1.471, 28.006], [2.081, 2.942, 28.006], [2.081, 4.414, 25.925], [0.0, 0.0, 30.087], [0.0, 1.471, 32.167], [2.081, 2.942, 32.167], [2.081, 4.414, 30.087], [0.0, 5.885, 17.603], [0.0, 7.356, 19.683], [2.081, 8.828, 19.683], [2.081, 10.299, 17.603], [0.0, 5.885, 21.764], [0.0, 7.356, 23.845], [2.081, 8.828, 23.845], [2.081, 10.299, 21.764], [0.0, 5.885, 25.925], [0.0, 7.356, 28.006], [2.081, 8.828, 28.006], [2.081, 10.299, 25.925], [0.0, 5.885, 30.087], [0.0, 7.356, 32.167], [2.081, 8.828, 32.167], [2.081, 10.299, 30.087], [4.161, 0.0, 17.603], [4.161, 1.471, 19.683], [6.242, 2.942, 19.683], [6.242, 4.414, 17.603], [4.161, 0.0, 21.764], [4.161, 1.471, 23.845], [6.242, 2.942, 23.845], [6.242, 4.414, 21.764], [4.161, 0.0, 25.925], [4.161, 1.471, 28.006], [6.242, 2.942, 28.006], [6.242, 4.414, 25.925], [4.161, 0.0, 30.087], [4.161, 1.471, 32.167], [6.242, 2.942, 32.167], [6.242, 4.414, 30.087], [4.161, 5.885, 17.603], [4.161, 7.356, 19.683], [6.242, 8.828, 19.683], [6.242, 10.299, 17.603], [4.161, 5.885, 21.764], [4.161, 7.356, 23.845], [6.242, 8.828, 23.845], [6.242, 10.299, 21.764], [4.161, 5.885, 25.925], [4.161, 7.356, 28.006], [6.242, 8.828, 28.006], [6.242, 10.299, 25.925], [4.161, 5.885, 30.087], [4.161, 7.356, 32.167], [6.242, 8.828, 32.167], [6.242, 10.299, 30.087]]}, "superlattice_after_relaxing": {"cell_A": [[8.323, 0.0, 0.0], [0.0, 11.77, 0.0], [0.0, 0.0, 33.208]], "symbols": ["Zn", "S", "Zn", "S", "Zn", "Te", "Zn", "Te", "Zn", "Te", "Zn", "Te", "Zn", "Te", "Zn", "Te", "Zn", "Te", "Zn", "S", "Zn", "Te", "Zn", "S", "Zn", "S", "Zn", "Te", "Zn", "Te", "Zn", "Te", "Zn", "S", "Zn", "S", "Zn", "Te", "Zn", "Te", "Zn", "Te", "Zn", "Te", "Zn", "Te", "Zn", "Te", "Zn", "Te", "Zn", "S", "Zn", "Te", "Zn", "S", "Zn", "S", "Zn", "Te", "Zn", "Te", "Zn", "Te", "In", "P", "In", "P", "In", "P", "In", "P", "In", "P", "In", "P", "In", "P", "In", "P", "In", "P", "In", "P", "In", "P", "In", "P", "In", "P", "In", "P", "In", "P", "In", "P", "In", "P", "In", "P", "In", "P", "In", "P", "In", "P", "In", "P", "In", "P", "In", "P", "In", "P", "In", "P", "In", "P", "In", "P", "In", "P", "In", "P", "In", "P", "In", "P"], "positions_A": [[8.31, 0.268, 1.116], [8.293, 1.669, 3.04], [1.936, 3.01, 2.917], [2.081, 4.469, 1.044], [8.326, 0.224, 4.93], [8.312, 1.632, 7.209], [2.099, 3.165, 7.387], [2.089, 4.455, 5.094], [8.328, 5.739, 0.856], [8.314, 7.271, 2.991], [2.278, 8.619, 3.097], [2.076, 10.359, 1.117], [8.157, 5.776, 5.096], [8.3, 7.252, 7.228], [2.061, 8.816, 7.225], [2.069, 10.33, 5.093], [4.172, 0.136, 0.857], [4.189, 1.643, 2.992], [6.378, 3.129, 3.09], [6.261, 4.47, 1.104], [4.153, 0.116, 5.099], [4.195, 1.647, 7.215], [6.251, 3.263, 7.226], [6.234, 4.446, 5.103], [4.188, 5.837, 1.043], [4.206, 7.227, 3.031], [6.082, 8.665, 3.059], [6.254, 10.36, 1.073], [4.317, 5.861, 4.971], [4.189, 7.271, 7.22], [6.267, 8.86, 7.234], [6.254, 10.344, 5.083], [8.303, 0.197, 9.431], [8.293, 1.68, 11.274], [1.933, 3.021, 11.204], [2.085, 4.472, 9.339], [8.312, 0.191, 13.12], [8.291, 1.575, 15.382], [2.068, 3.114, 15.668], [2.081, 4.45, 13.4], [8.313, 5.659, 9.305], [8.312, 7.271, 11.345], [2.271, 8.631, 11.376], [2.072, 10.329, 9.355], [8.15, 5.778, 13.455], [8.29, 7.398, 15.513], [2.067, 8.972, 15.643], [2.054, 10.326, 13.378], [4.182, 0.076, 9.273], [4.18, 1.658, 11.328], [6.372, 3.128, 11.321], [6.244, 4.456, 9.322], [4.145, 0.081, 13.393], [4.185, 1.595, 15.51], [6.245, 3.248, 15.461], [6.23, 4.443, 13.352], [4.187, 5.763, 9.41], [4.197, 7.229, 11.303], [6.081, 8.659, 11.357], [6.26, 10.332, 9.358], [4.312, 5.864, 13.235], [4.184, 7.406, 15.398], [6.242, 9.02, 15.68], [6.249, 10.333, 13.386], [-0.009, -0.087, 17.708], [-0.002, 1.445, 19.73], [2.079, 2.914, 19.705], [2.074, 4.364, 17.621], [-0.005, -0.031, 21.819], [-0.004, 1.442, 23.901], [2.078, 2.912, 23.884], [2.077, 4.375, 21.8], [-0.002, -0.033, 25.986], [-0.001, 1.402, 28.1], [2.081, 2.874, 28.045], [2.079, 4.368, 25.978], [-0.0, -0.026, 30.237], [0.006, 1.48, 32.329], [2.081, 2.932, 32.173], [2.081, 4.383, 30.095], [-0.013, 5.778, 17.8], [-0.002, 7.34, 19.781], [2.076, 8.808, 19.694], [2.075, 10.242, 17.588], [-0.006, 5.839, 21.832], [-0.004, 7.313, 23.898], [2.078, 8.783, 23.868], [2.077, 10.265, 21.793], [-0.002, 5.839, 25.971], [-0.001, 7.34, 28.022], [2.081, 8.811, 28.026], [2.079, 10.266, 25.942], [0.001, 5.841, 30.069], [0.007, 7.17, 32.211], [2.076, 8.632, 32.094], [2.081, 10.254, 30.134], [4.158, -0.097, 17.767], [4.155, 1.445, 19.767], [6.235, 2.906, 19.643], [6.24, 4.356, 17.534], [4.159, -0.036, 21.836], [4.16, 1.447, 23.897], [6.24, 2.916, 23.864], [6.238, 4.366, 21.759], [4.16, -0.038, 25.961], [4.162, 1.407, 28.05], [6.241, 2.878, 28.052], [6.24, 4.365, 25.971], [4.164, -0.029, 30.16], [4.162, 1.492, 32.204], [6.247, 2.928, 32.207], [6.244, 4.38, 30.118], [4.164, 5.787, 17.731], [4.155, 7.334, 19.741], [6.239, 8.798, 19.716], [6.236, 10.25, 17.633], [4.16, 5.845, 21.815], [4.16, 7.309, 23.901], [6.24, 8.783, 23.876], [6.239, 10.264, 21.805], [4.16, 5.844, 25.994], [4.162, 7.332, 28.07], [6.241, 8.811, 28.022], [6.24, 10.268, 25.944], [4.162, 5.843, 30.148], [4.163, 7.186, 32.313], [6.254, 8.617, 32.074], [6.244, 10.252, 30.127]]}, "run_times": ["r²SCAN+rVV10 relaxation of a strained layer in VASP, 2 runs (4 to 32 atoms): 53 to 4,458 s each on 16 vCPUs (AMD EPYC, Intel Xeon).", "r²SCAN and HSE06 levels of a strained layer in VASP, 2 runs (4 to 32 atoms): 90 to 1,624 s each on 16 vCPUs (AMD EPYC, Intel Xeon).", "r²SCAN levels of a strained layer, without and with spin–orbit coupling, in VASP, 2 runs (4 to 32 atoms): 52 to 1,018 s each on 16 vCPUs (Intel Xeon).", "r²SCAN relaxation of the superlattice in VASP (128 atoms): 3,766 s on 60 vCPUs (Intel Xeon)."]}